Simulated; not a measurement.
{"formula": "Sr3FeMoO7", "space_group": "I4mm", "property": "electronic permittivity and Born charges", "method": {"name": "HSE06 perturbation theory, with the ions held, on the structure from r²SCAN+U (U = 2.5 eV on Fe and 2.7 eV on Mo), in its magnetic order and averaged over that order's domains", "program": "dft", "known_error": "In our tests of HSE06 on 15 magnetic insulators, beside four in which it gave no value or didn't finish, the electronic permittivity was typically 6% from the measured one, and no crystal's mean error was much over 10%, except in two compounds of Eu, whose values were 20 and 51% too high, but no tested crystal had a moment on a 4d or 5d metal."}, "notes": ["The indices and the reflectance, at normal incidence, hold well below the gap and above the vibrations, and the polarisability is by Clausius and Mossotti's relation. A single permittivity is a mean over directions, and the single index and the reflectance follow from the mean electronic permittivity. The principal indices are listed lowest first, and the birefringence is their spread.", "Tensors have x along a and y in the plane of a and b, and a Born tensor is that of the atom at its site's listed position, with a row for each direction of the field. An element's sites are numbered in the structure's order.", "The structure's stability wasn't tested in HSE06.", "The remaining notes are on the crystal's structure and ground state.", "The gap in r²SCAN+U may be too narrow, but a U on Mo or W can also open a gap in a crystal that is really a metal.", "r²SCAN+U can choose the wrong magnetic order, or give one to a crystal that really has none."], "caution": "Some of these results are doubtful; see the notes after them.", "structure": {"cell": {"a": 3.968, "c": 20.563}, "sites": [["Sr", "2a", 0, 0, 0], ["Sr", "2a", 0, 0, 0.1684], ["Sr", "2a", 0, 0, 0.3666], ["Fe", "2a", 0, 0, 0.5765], ["Mo", "2a", 0, 0, 0.7786], ["O", "2a", 0, 0, 0.4817], ["O", "2a", 0, 0, 0.6897], ["O", "2a", 0, 0, 0.8737], ["O", "4b", 0, 0.5, 0.0875], ["O", "4b", 0, 0.5, 0.2818]], "relaxed_in": "r²SCAN+U (U = 2.5 eV on Fe and 2.7 eV on Mo)", "starting_structure": "a calculated one from the Materials Project"}, "values": {"electronic_permittivity": 4.8, "refractive_index": 2.19, "principal_refractive_indices": [2.092, 2.24, 2.24], "birefringence": 0.148, "reflectance_below_the_gap": 0.139, "electronic_polarisability_Å3_per_formula_unit": 21.6, "electronic_permittivity_tensor": [[5.02, 0, 0], [0, 5.02, 0], [0, 0, 4.38]], "born_charges_e": [{"site": "Sr1", "mean": 2.55, "tensor": [[2.42, 0, 0], [0, 2.42, 0], [0, 0, 2.81]]}, {"site": "Sr2", "mean": 2.53, "tensor": [[2.51, 0, 0], [0, 2.51, 0], [0, 0, 2.56]]}, {"site": "Sr3", "mean": 2.5, "tensor": [[2.34, 0, 0], [0, 2.34, 0], [0, 0, 2.8]]}, {"site": "Fe", "mean": 3.95, "tensor": [[4.15, 0, 0], [0, 4.15, 0], [0, 0, 3.55]]}, {"site": "Mo", "mean": 7.05, "tensor": [[7.46, 0, 0], [0, 7.46, 0], [0, 0, 6.25]]}, {"site": "O1", "mean": -2.44, "tensor": [[-1.87, 0, 0], [0, -1.87, 0], [0, 0, -3.59]]}, {"site": "O2", "mean": -2.53, "tensor": [[-1.81, 0, 0], [0, -1.81, 0], [0, 0, -3.99]]}, {"site": "O3", "mean": -2.63, "tensor": [[-1.96, 0, 0], [0, -1.96, 0], [0, 0, -3.97]]}, {"site": "O4", "mean": -2.6, "tensor": [[-3.7, 0, 0], [0, -2.15, 0], [0, 0, -1.96]]}, {"site": "O5", "mean": -2.88, "tensor": [[-5.92, 0, 0], [0, -1.48, 0], [0, 0, -1.25]]}]}, "ground_state": {"method": "r²SCAN+U", "program": "dft", "energy_above_hull_meV_per_atom": 6, "magnetic_order": "antiferromagnetic"}, "notes_on_the_results": {"notes": ["Those differ slightly, which adds to the error of any difference between the runs, and can by itself fail a check.", "The field's first k-mesh was too coarse, so HSE06's response is from a finer one.", "Where the gap without exact exchange is narrow or closed, as it is here, HSE06's electronic permittivity can be far off."]}, "run_times": {"this_property": ["HSE06 single point (24 atoms, 32 k-points, spin-polarised): 5.5 min on 16 vCPUs (Intel Xeon).", "HSE06 DFPT permittivity and Born charges with their ground state (24 atoms, 32 k-points, spin-polarised): 45 min on 32 vCPUs (Intel Xeon).", "PBEsol+U single point, 4 runs (24 atoms, spin-polarised): from 13 s to 27 s (both of those: 32 k-points) on 4 vCPUs, summing to 72 s.", "PBEsol+U single point (24 atoms, 128 k-points, spin-polarised): 23 s on 16 vCPUs (Intel Xeon).", "PBEsol+U search for the lowest filling of the orbitals, 2 runs (24 atoms, 15 k-points, spin-polarised, light settings): 25 s to 1.8 min each on 4 vCPUs.", "PBEsol+U single point with band energies, 2 runs (24 atoms, 128 k-points, spin-polarised): 38 s (bands at 17 k-points) and 45 s (bands at 58 k-points) on 16 vCPUs (Intel Xeon).", "HSE06 DFPT permittivity and Born charges with their ground state (24 atoms, 100 k-points, further k-points of its own for the field's response, spin-polarised): 30 min on 32 vCPUs (Intel Xeon).", "Together these used 42 vCPU-hours."]}}